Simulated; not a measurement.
{"formula": "Lu2ZnO4", "space_group": "C2/m", "property": "Seebeck coefficient against doping and temperature", "of": {"carriers": "holes"}, "method": {"name": "Boltzmann equation at a constant relaxation time, on r²SCAN's bands with spin–orbit coupling", "program": "The DFT code and BoltzTraP2 26.3.1", "known_error": "In our only tests with gaps over 1 eV in r²SCAN, on three oxides and TiCoSb, whose gaps reach 2.2 eV, it fell short of all 14 measured coefficients, typically by a third. Our checks add no k-points between the lines that a note describes, so a value can occasionally be off by several times what they show, above all where many bands cross near an edge, as in a supercell."}, "notes": ["r²SCAN puts lutetium's filled 4f level too high, which may make the holes too heavy. In our tests on 66 wide-gap oxides of Lu, their conductivity mass in r²SCAN was typically 1.5 times that on HSE06's bands, and in 20 it was over twice that.", "Each mass is that of one parabolic band with as many holes and the same conductivity or Seebeck coefficient.", "The values without an axis are for grains of all orientations side by side. In so low a symmetry the axes are the conductivity's principal ones, which are found anew at each doping and temperature.", "While one sign of carrier conducts, the coefficient depends on how the relaxation time changes with energy, and not on its length. The second set of values has scattering in proportion to the density of states, which in doped crystals missed measurements by more, nearly always falling short, and sometimes had the wrong sign.", "Doping only moves the Fermi level in the static crystal's bands, which is crude at 10²¹ per cm³. Phonon drag and polarons are left out, and whether the crystal can be so doped or so heated isn't calculated.", "The remaining notes are on the crystal's structure and ground state.", "The gap in r²SCAN is typically 20 to 30% too narrow, by our tests."], "caution": "Some of these results are doubtful; see the notes after them.", "values": {"net_doping_per_cm3": [1e+18, 1e+19, 1e+20, 1e+21], "seebeck_coefficient_microvolt_per_K": {"300 K": [663, 466, 280, 150], "600 K": [801, 603, 406, 221], "900 K": [851, 653, 455, 260]}, "seebeck_coefficient_with_scattering_by_density_of_states_microvolt_per_K": {"300 K": [556, 358, 167, 32], "600 K": [691, 493, 297, 124], "900 K": [765, 566, 369, 181]}, "seebeck_coefficient_by_axis_microvolt_per_K": {"best conducting": {"300 K": [634, 437, 251, 137], "600 K": [772, 574, 378, 193], "900 K": [889, 690, 492, 295]}, "second": {"300 K": [701, 504, 309, 184], "600 K": [848, 649, 452, 263], "900 K": [820, 622, 424, 229]}, "third": {"300 K": [699, 501, 320, 136], "600 K": [792, 593, 396, 206], "900 K": [839, 640, 442, 247]}}, "conductivity_over_relaxation_time_1e18_per_ohm_m_s": {"300 K": [0.0077, 0.076, 0.71, 5.0], "600 K": [0.0046, 0.046, 0.45, 4.1], "900 K": [0.0034, 0.034, 0.34, 3.2]}, "conductivity_over_relaxation_time_by_axis_1e18_per_ohm_m_s": {"best conducting": {"300 K": [0.013, 0.13, 1.1, 6.9], "600 K": [0.006, 0.06, 0.59, 5.1], "900 K": [0.004, 0.04, 0.4, 4.0]}, "second": {"300 K": [0.0051, 0.051, 0.49, 4.2], "600 K": [0.0044, 0.044, 0.44, 4.3], "900 K": [0.0039, 0.039, 0.39, 3.5]}, "third": {"300 K": [0.0051, 0.051, 0.49, 3.9], "600 K": [0.0033, 0.033, 0.32, 2.9], "900 K": [0.0023, 0.023, 0.23, 2.1]}}, "fermi_level_below_the_valence_band_top_eV": {"300 K": [-0.13, -0.07, -0.01, 0.07], "600 K": [-0.35, -0.23, -0.11, 0.02], "900 K": [-0.59, -0.41, -0.23, -0.05]}, "conductivity_mass_in_electron_masses": {"300 K": [3.7, 3.7, 4.0, 5.6], "600 K": [6.2, 6.2, 6.3, 6.9], "900 K": [8.2, 8.2, 8.3, 8.8]}, "seebeck_mass_in_electron_masses": {"300 K": [3.7, 3.8, 4.0, 6.1], "600 K": [5.4, 5.4, 5.5, 5.7], "900 K": [5.3, 5.3, 5.3, 5.3]}, "highest_power_factor_over_relaxation_time_1e10_W_per_m_K2_s": {"300 K": 11, "600 K": 20, "900 K": 22}, "doping_at_that_power_factor_per_cm3": {"300 K": 1e+21, "600 K": 1e+21, "900 K": 1e+21}, "seebeck_coefficient_at_that_power_factor_microvolt_per_K": {"300 K": 150, "600 K": 221, "900 K": 260}, "gap_of_these_bands_eV": 3.18}, "structure": {"cell": {"a": 13.191, "b": 3.449, "c": 9.628, "beta": 121.97}, "sites": [["Lu", "4i", 0.1124, 0, 0.4523], ["Lu", "4i", 0.3426, 0, 0.1866], ["Zn", "4i", 0.3508, 0, 0.7909], ["O", "4i", 0.0823, 0, 0.654], ["O", "4i", 0.2536, 0, 0.3692], ["O", "4i", 0.3001, 0, 0.9357], ["O", "4i", 0.4573, 0, 0.721]], "relaxed_in": "r²SCAN", "starting_structure": "a guess, made by putting other elements into a structure that a learned potential had relaxed, and scaling its cell"}, "ground_state": {"method": "r²SCAN", "program": "dft", "energy_above_hull_meV_per_atom": 79, "magnetic_order": "none"}, "notes_on_the_results": {"notes": ["The bands have a gap of 3.18 eV, against a gap of 3.23 eV without spin–orbit coupling.", "Within 0.3 eV of their top, the valence bands have maxima at Γ (one valley), at a point near k = (0.13, 0, 0.1) (2 valleys, 0.09 eV lower) and at Γ (one valley, 0.17 eV lower). Here k is in the reciprocal axes of the conventional cell. Valleys with a barrier of under 15 meV between them count as one. Where two bands cross, the interpolation can make the crossing look like a valley.", "The sums count the calculated bands' states within 1.2 eV of the band edges, with BoltzTraP2's limit on the Fermi function's argument (fd._FD_XMAX) set to 60. For the second set, our script finds the mean squared velocity at each energy in bins of 0.005 meV, on up to eight randomly shifted k-meshes.", "BoltzTraP2 interpolated the bands from 847 k-points that symmetry leaves distinct, and misses further points near the edges by about 1 meV. The crystal's lattice planes lie up to 8.2 Å apart, so each k-point near a band edge was put on a line of 16 across the zone, at right angles to those planes. As a check, the sums were repeated with lines of half as many, and with a Fourier series that is smoother from one line to the next, each time with other random shifts. That changes the given tables of Seebeck coefficients and conductivities by 1% or less, with a coefficient's size taken as at least 86 μV/K and at most 500.", "The highest power factor is sought among the dopings of 10¹⁷ to 10²¹ per cm³ that give the coefficient the carriers' own sign, and leave the Fermi level within 0.5 eV of the gap. At 300, 600 and 900 K it is still rising at one of those limits.", "The remaining notes are on the crystal's structure and ground state.", "The crystal's relaxation moved far from the starting structure."]}, "run_times": {"this_property": ["r²SCAN+SOC single point with band energies, 6 runs (14 atoms, 54 k-points): from 18 s (bands at 66 k-points) to 92 s (bands at 183 k-points) on 16 vCPUs, summing to 5.1 min.", "r²SCAN+SOC single point with band energies (14 atoms, 54 k-points, bands at 12 k-points): 14 s on 16 vCPUs (AMD EPYC).", "BoltzTraP2, band interpolation and Boltzmann transport, 3 runs (14 atoms, 20 bands): from 30 s (434 irreducible k-points) to 44 s (847 irreducible k-points) on 4 vCPUs (AMD EPYC), summing to 1.9 min.", "BoltzTraP2, band interpolation and search for valleys (14 atoms, 20 bands, 121 irreducible k-points): 6 s on 4 vCPUs (AMD EPYC).", "Together these used 93 vCPU-minutes."]}}